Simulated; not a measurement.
{"formula": "InSbS4", "space_group": "Imma", "property": "surface energy and band edges", "of": {"face": "(1 0 1)", "termination": "half a plane of Sb, with 3 S at 1.45 Å beneath it as cut"}, "method": {"name": "r²SCAN on a slab, with HSE06 for the band edges that are marked so", "program": "dft", "known_error": "In our tests on ten faces, ionisation energies were on average 0.4 eV off in HSE06 and 0.8 in r²SCAN, and up to 1.1 and 1.7 too low (MgO), and seven faces' affinities 0.3 and 0.4 eV off on average, and up to 0.9 and 1.2; the surface energy is untested."}, "notes": ["The cut leaves half of one plane on each side, and a face that ends in a whole plane can have very different values.", "The cut breaks 6.2 Sb–S (2.49 to 2.56 Å) bonds per nm², for the two new faces together.", "The slab is bare and stoichiometric. A learned potential (PET-OMat) chose its cut and starting positions, from which r²SCAN relaxed it, with its middle held. A reconstruction may have been missed.", "The values leave out spin–orbit coupling."], "caution": "Some of these results are doubtful; see the notes after them.", "structure": {"cell": {"a": 7.284, "b": 7.559, "c": 10.475}, "sites": [["In", "4a", 0, 0, 0], ["Sb", "4c", 0.25, 0.25, 0.25], ["S", "8h", 0, 0.0116, 0.2543], ["S", "8i", 0.249, 0.25, 0.0126]], "relaxed_in": "r²SCAN", "starting_structure": "a calculated one from the Alexandria database", "slab": {"atoms": 72, "thickness_A": 17.9, "surface_cell": {"a": 7.41, "b": 13.01, "gamma": 91.3}}}, "values": {"surface_energy_J_per_m2": 0.17, "ionisation_energy_eV": 5.83, "electron_affinity_eV": 5.54, "ionisation_energy_hse06_eV": 6.24, "electron_affinity_hse06_eV": 5.36, "gap_at_face_eV": 0.29, "tensile_surface_stress_averaged_over_directions_N_per_m": 0.3, "outer_atoms_move_out_from_slab_middle_A": {"Sb": -0.11}}, "ground_state": {"method": "r²SCAN", "program": "dft", "energy_above_hull_meV_per_atom": 73, "magnetic_order": "none"}, "notes_on_the_results": {"notes": ["Relaxing forms new S–S bonds of 2.09 Å.", "Another cut of this face, which the learned potential puts about as low or lower, wasn't calculated to the end or failed a check.", "The remaining notes are on the crystal's structure and ground state.", "In r²SCAN, a gap as narrow as this crystal's is often half the real one, or less."]}, "run_times": {"this_property": ["The learned potential PET-OMat, first guess at the structure, which DFT may not use (12 atoms): 8 s on 4 vCPUs (Intel Xeon).", "The learned potential PET-OMat, screening and relaxations of candidate slabs, 3 runs (at most 128 atoms): from 67 s (1 face) to 9.5 min (12 faces) on 16 vCPUs, summing to 13 min.", "r²SCAN single point, 13 runs: from 11 s (24 atoms, 72 k-points) to 1.8 min (60 atoms, 48 k-points, cell with vacuum) on 16 vCPUs, summing to 6.6 min.", "r²SCAN single point, 4 runs: from 19 s (12 atoms, 96 k-points) to 52 s (36 atoms, 6 k-points, cell with vacuum) on 4 vCPUs (Intel Xeon), summing to 2.0 min.", "r²SCAN relaxation in a fixed cell, 5 runs (cell with vacuum): from 38 s (36 atoms, 9 k-points, 11 steps) to 86 s (60 atoms, 12 k-points, 6 steps) on 16 vCPUs, summing to 5.0 min.", "r²SCAN single point with band energies, 2 runs (12 k-points, cell with vacuum): 65 s (72 atoms, bands at 17 k-points) and 67 s (60 atoms, bands at 14 k-points) on 16 vCPUs (AMD EPYC).", "r²SCAN single point with band energies (12 atoms, 4×4×4 k-mesh, bands at 1 k-point): 13 s on 4 vCPUs (Intel Xeon).", "HSE06 single point (12 atoms, 4×4×4 k-mesh): 21 s on 16 vCPUs (AMD EPYC).", "HSE06 single point with band energies (12 atoms, 4×4×4 k-mesh, bands at 4 k-points): 33 s on 16 vCPUs (AMD EPYC).", "HSE06 single point, 2 runs (6 k-points, cell with vacuum): 2.0 min (36 atoms) and 3.7 min (48 atoms) on 16 vCPUs.", "Together these used 9.1 vCPU-hours.", "These runs were for 5 cuts of its faces together."]}}